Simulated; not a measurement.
{"formula": "Hf4Co3Rh", "space_group": "R-3m", "property": "magnetic moments under pressure", "method": {"name": "r²SCAN, from cells of slightly less and more volume with the shape and atoms relaxed, at 0 K", "program": "dft", "known_error": "In our tests of r²SCAN on three strongly magnetic metals, the net moment's fall with pressure was within 12% of the measured one in two of them, but three times too small in YFe₂, and in 29 crystals whose d ln m/d ln V was 1 or more, another meta-GGA found no magnetic order in half, and typically differed by a factor of two in the rest."}, "notes": ["The values leave out spin–orbit coupling.", "The remaining notes are on the crystal's structure and ground state.", "r²SCAN puts the magnetic metals Cr, Fe and Co too low in energy beside many of their compounds, so one that has been made can seem unstable, most of all where that element is among its competing phases.", "r²SCAN can give a metal moments that are too large, or that the real one lacks, and can choose the wrong order."], "structure": {"cell": {"a": 4.517, "c": 22.161}, "sites": [["Hf", "6c", 0, 0, 0.1232], ["Hf", "6c", 0, 0, 0.373], ["Co", "3a", 0, 0, 0], ["Co", "6c", 0, 0, 0.2504], ["Rh", "3b", 0, 0, 0.5]], "relaxed_in": "r²SCAN", "starting_structure": "a calculated one from the Alexandria database"}, "values": {"log_moment_slope_with_log_volume": 1.51, "hydrostatic_bulk_modulus_GPa": 160}, "ground_state": {"method": "r²SCAN", "program": "dft", "energy_above_hull_meV_per_atom": 19, "magnetic_order": "ferromagnetic"}, "notes_on_the_results": {"notes": ["With 2% less and more volume (steps of 0.02 in ln V), and the shape and atoms relaxed, in the same magnetic order, the pressure changes by +3.33 and −3.07 GPa, which is a bulk modulus of 160 GPa. Each 1% of volume changes a by 0.33% and c by 0.34%.", "The integral of the spin density's size, which is 0.76 μB per atom, changes by −3.06% when squeezed and by +2.99% when stretched, so d ln m/d ln V is 1.51. The net moment changes by +0.004 and 0.000 μB per formula unit."]}, "run_times": {"this_property": ["r²SCAN relaxation in a fixed cell, 5 runs (8 atoms, 864 k-points, spin-polarised): from 20 s to 43 s (both of those: 3 steps) on 16 vCPUs, summing to 2.5 min."]}}